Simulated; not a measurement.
{"formula": "Ti2Ni2IrCuAl2", "space_group": "P-4m2", "property": "relaxed structure and formation energy", "method": {"name": "r²SCAN", "program": "dft", "known_error": "On magnetic metals in our tests, it missed measured formation enthalpies by 0.08 eV per atom and volumes by 2% on average. Its competing phases and elements may have used any of our builds. Put on one zero, their energies agreed within 0.13 meV per atom in nine of ten, but about one magnetic run in fifty ended in another state."}, "notes": ["A learned potential took the relaxation's first steps, and DFT finished it. No distortion of lower symmetry was looked for, except any that an order of spins or orbitals brings, so the crystal may be unstable against one.", "The values with spin–orbit coupling rest on a further run, with no atom moved and the spins started along c. All the others leave it out.", "The hull is built from a list of measured and predicted phases of these elements, in the same method. Most of those were relaxed by a learned potential and then loosely by DFT, which in a few left the potential's cell as it was.", "In our tests the cohesive energies of 22 transition metals missed by 0.4 eV per atom on average, and a compound carries its elements' errors in proportion.", "The states at the Fermi level are averaged over about 0.1 eV.", "A label such as Ni1 counts that element's sites, in the structure's order.", "The formation energy is relative to ω-Ti (lower in r²SCAN than its usual form), ferromagnetic fcc Ni, fcc Ir, fcc Cu and fcc Al.", "Our list of phases has no other structure of this formula, so none was compared."], "caution": "Some of these results are doubtful; see the notes after them.", "values": {"formation_energy_eV_per_atom": -0.656, "energy_above_hull_meV_per_atom": 27, "cohesive_energy_eV_per_atom": 5.27, "band_gap_eV": 0.0, "states_at_fermi_level_per_eV_per_atom": 0.59, "unenhanced_sommerfeld_coefficient_mJ_per_K2_per_mol_of_atoms": 1.4, "density_g_per_cm3": 8.2, "volume_Å3_per_atom": 13.23, "magnetic_order": "antiferromagnetic", "kind_of_order_is_decided_in_this_method": false, "net_moment_μB_per_formula_unit": 0.0, "formation_energy_with_spin_orbit_eV_per_atom": -0.653, "band_gap_with_spin_orbit_eV": 0.0, "states_at_fermi_level_with_spin_orbit_per_eV_per_atom": 0.6, "dimensions_of_bonding": 3, "is_polar": false, "nearest_neighbours_Å": {"Cu–Al": 2.56, "Ni–Al": 2.56, "Ti–Ni": 2.57, "Ti–Ir": 2.59}, "neighbours": {"Ti": "4 Ni (2 at 2.57 and 2 at 2.59 Å), 2 Cu at 2.57 Å, 2 Ir at 2.59 Å and 6 Al (1 at 2.95, 4 at 2.97 and 1 at 3.07 Å)", "Ni1": "4 Ti at 2.59 Å, 4 Al at 2.60 Å, 4 Ir at 2.97 Å and 2 Cu at 3.01 Å", "Ni2": "4 Al at 2.56 Å, 4 Ti at 2.57 Å, 4 Cu at 2.97 Å and 2 Ir at 3.01 Å", "Ir": "4 Ti at 2.59 Å, 4 Al at 2.60 Å and 6 Ni (4 at 2.97 and 2 at 3.01 Å)", "Cu": "4 Al at 2.56 Å, 4 Ti at 2.57 Å and 6 Ni (4 at 2.97 and 2 at 3.01 Å)", "Al": "4 Ni (2 at 2.56 and 2 at 2.60 Å), 2 Cu at 2.56 Å, 2 Ir at 2.60 Å and 6 Ti (1 at 2.95, 4 at 2.97 and 1 at 3.07 Å)"}, "lowest_mixture_of_other_formulas": [{"formula": "Ni2TiAl", "space_group": "Fm-3m", "share_of_atoms": 0.429, "formation_energy_eV_per_atom": -0.636, "structure_is_from": "the Materials Project"}, {"formula": "Ti13Ir8Al9", "space_group": "R3m", "share_of_atoms": 0.268, "formation_energy_eV_per_atom": -0.921, "structure_is_by_analogy": true}, {"formula": "Cu", "share_of_atoms": 0.125}, {"formula": "Ir2TiAl", "space_group": "I4/mmm", "share_of_atoms": 0.107, "formation_energy_eV_per_atom": -1.078, "structure_is_from": "OQMD"}, {"formula": "NiAl", "space_group": "Pm-3m", "share_of_atoms": 0.071, "formation_energy_eV_per_atom": -0.676, "structure_is_from": "the Materials Project"}], "energy_above_that_mixture_meV_per_atom": 27}, "structure": {"cell": {"a": 4.195, "c": 6.016}, "sites": [["Ti", "2g", 0, 0.5, 0.2532], ["Ni", "1a", 0, 0, 0], ["Ni", "1c", 0.5, 0.5, 0.5], ["Ir", "1b", 0.5, 0.5, 0], ["Cu", "1d", 0, 0, 0.5], ["Al", "2g", 0, 0.5, 0.7436]], "relaxed_in": "r²SCAN", "before_relaxation": {"source": "a calculated one from the Open Quantum Materials Database", "space_group": "P-4m2", "cell": {"a": 4.233, "c": 5.983}, "sites": [["Ti", "2g", 0, 0.5, 0.2526], ["Ni", "1a", 0, 0, 0], ["Ni", "1c", 0.5, 0.5, 0.5], ["Ir", "1b", 0.5, 0.5, 0], ["Cu", "1d", 0, 0, 0.5], ["Al", "2g", 0, 0.5, 0.7447]]}}, "notes_on_the_results": {"notes": ["The magnetic order is undecided, since the lowest states are too close to rank with confidence. DFT often gives a metal weak moments that the real one lacks, so this one's may not be real.", "In its magnetic order, a distortion shifts atoms by up to 0.01 Å, which is averaged out in the structure that is given."]}, "run_times": {"relaxation_and_ground_state": ["The learned potential PET-OMat, first guess at the structure, which DFT may not use (8 atoms): 8 s on 4 vCPUs (Intel Xeon).", "r²SCAN single point, 11 runs: from 7 s (8 atoms, 294 k-points, light settings) to 41 s (8 atoms, 1,024 k-points, spin-polarised) on 4 vCPUs (AMD EPYC), summing to 4.0 min.", "r²SCAN single point, 8 runs (spin-polarised): from 14 s (16 atoms, 144 k-points, light settings) to 79 s (32 atoms, 256 k-points) on 16 vCPUs (AMD EPYC), summing to 4.5 min.", "r²SCAN relaxation, 2 runs (spin-polarised): 41 s (8 atoms, 360 k-points, 13 steps) and 1.7 min (32 atoms, 90 k-points, 6 steps) on 16 vCPUs (AMD EPYC).", "r²SCAN single point with band energies (32 atoms, 256 k-points, bands at 114 k-points, spin-polarised): 3.4 min on 16 vCPUs (AMD EPYC).", "r²SCAN single point with density of states (32 atoms, 48 k-points, 384-point k-mesh for the density of states, spin-polarised): 82 s on 16 vCPUs (AMD EPYC).", "r²SCAN+SOC single point with density of states (32 atoms, 48 k-points, 384-point k-mesh for the density of states): 3.5 min on 16 vCPUs (AMD EPYC).", "Together these used 4.3 vCPU-hours."]}}